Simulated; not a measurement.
{"formula": "CrRh6Ir2", "space_group": "C2/m", "property": "electric field gradients and quadrupole couplings", "method": {"name": "r²SCAN", "program": "dft", "known_error": "These runs use the DFT code's usual PAW data, as the ground state did."}, "notes": ["The gradients are for atoms at rest. Vzz is the tensor's principal value of largest size. A coupling is the size of eQVzz/h, for the isotope's tabulated quadrupole moment Q (Stone, IAEA, INDC(NDS)-0833, 2021). A site's number counts its element's sites in the structure's order.", "Spin–orbit coupling is left out, which can move the gradients at and beside Ir. In our tests it moved some heavy elements' by next to nothing, and Bi's in Bi₂Se₃ by over half.", "The gradients are those of the magnetic state, whose order, uneven filling of the orbitals or slight distortion can give a site a gradient or an asymmetry that the structure's symmetry forbids. Where it makes a site's atoms differ, the largest is given. An NQR line leaves out the hyperfine field of that order, which would split it.", "The remaining notes are on the crystal's structure and ground state.", "r²SCAN puts the magnetic metals Cr, Fe and Co too low in energy beside many of their compounds, so one that has been made can seem unstable, most of all where that element is among its competing phases.", "r²SCAN can give a metal moments that are too large, or that the real one lacks, and can choose the wrong order."], "caution": "Some of these results are doubtful; see the notes after them.", "structure": {"cell": {"a": 8.503, "b": 3.799, "c": 8.063, "beta": 108.46}, "sites": [["Cr", "2a", 0, 0, 0], ["Rh", "4i", 0.0007, 0, 0.6737], ["Rh", "4i", 0.3333, 0, 0.1076], ["Rh", "4i", 0.3345, 0, 0.4469], ["Ir", "4i", 0.3337, 0, 0.778]], "relaxed_in": "r²SCAN", "starting_structure": "a calculated one from the Alexandria database"}, "values": {"sites": {"Cr": {"Vzz_1e21_V_per_m2": 0.76, "asymmetry": 0.7, "isotope": "53Cr", "quadrupole_coupling_size_MHz": 2.76, "highest_NQR_line_MHz": 1.49}, "Rh1": {"Vzz_1e21_V_per_m2": 0.83, "asymmetry": 0.7}, "Rh2": {"Vzz_1e21_V_per_m2": 0.98, "asymmetry": 0.39}, "Rh3": {"Vzz_1e21_V_per_m2": -0.73, "asymmetry": 0.67}, "Ir": {"Vzz_1e21_V_per_m2": -1.97, "asymmetry": 0.71, "Vzz_axis": "at 27° to its shortest bond (to Rh)", "isotope": "191Ir", "quadrupole_coupling_size_MHz": 38.9, "highest_NQR_line_MHz": 21.0}}}, "ground_state": {"method": "r²SCAN", "program": "dft", "energy_above_hull_meV_per_atom": 24, "magnetic_order": "antiferromagnetic"}, "notes_on_the_results": {"notes": ["At Ir, a coarser mesh of k-points changes the gradient by 9%.", "By Löwdin's projections in the DFT code, Ir's d orbitals hold 7.84 electrons, and dxy + dx²−y² − (dxz + dyz)/2 − dz² is +0.04, with z along the axis of Vzz. These counts move charge from anions to cations, so they compare only between sites with like neighbours, and to about 0.03 electron. A positive imbalance makes Vzz more positive, but uneven p orbitals, which aren't counted, often outweigh it.", "The gradient at Ir is less sure than the known error says.", "At Cr, Rh1, Rh2 and Rh3, a coarser mesh of k-points may change the gradient by up to a quarter, or by 0.04 × 10²¹ V/m² where it is small."]}, "run_times": {"this_property": ["r²SCAN single point with electric field gradients (18 atoms, 784 k-points, spin-polarised): 2.9 min on 16 vCPUs (Intel Xeon).", "r²SCAN single point with electric field gradients on a coarser k-mesh as a check (18 atoms, 350 k-points, spin-polarised): 3.2 min on 16 vCPUs (Intel Xeon).", "r²SCAN single point (18 atoms, 384 k-points, spin-polarised): 3.0 min on 16 vCPUs (Intel Xeon).", "Together these used 2.4 vCPU-hours."]}}